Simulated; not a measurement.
{"formula": "CaYNiS3", "space_group": "Cmcm", "property": "magnetocrystalline anisotropy and orbital moments", "method": {"name": "r²SCAN with spin–orbit coupling, in the projected form, by second variation, summed by tetrahedra", "program": "dft", "known_error": "On 20 ferromagnetic metals in our tests, given their measured structures and orders, it had the measured easy direction for 16 and the anisotropy constant within a factor of two for 10, but another order can reverse its sign. r²SCAN has no unique form for spins that can tilt. On 60 random magnets with small cells, in the DFT code but with smearing, older PAW data and coarser k-meshes, the spin–orbit part in its multicollinear form, which we trust less, differed from the projected form's by a median of 21%, and had the other sign for 6. In the projected form, second variation came within 10% of self-consistent runs for 56 of the 58 of those that had both."}, "notes": ["These values belong to the calculated collinear order, which may well not be the real one, and another order would have others.", "The anisotropy is for 0 K, and includes the dipolar energy. We haven't tested the orbital moments against measurements.", "An element's sites are numbered as they come in the structure.", "The remaining notes are on the crystal's structure and ground state.", "Without a U, r²SCAN can turn an insulating sulfide or selenide with moments into a metal, as r²SCAN did GaV₄S₈ in our tests, though most such metals had no gap in HSE06 either.", "r²SCAN can give a metal moments that are too large, or that the real one lacks, and can choose the wrong order."], "caution": "The crystal's structure or ground state is in some doubt; see the notes after the results.", "structure": {"cell": {"a": 3.819, "b": 12.56, "c": 10.201}, "sites": [["Ca", "4c", 0, 0.2456, 0.25], ["Y", "4a", 0, 0, 0], ["Ni", "4c", 0, 0.5157, 0.25], ["S", "4c", 0, 0.9144, 0.25], ["S", "8f", 0, 0.3616, 0.5824]], "relaxed_in": "r²SCAN", "starting_structure": "a calculated one from the Alexandria database"}, "values": {"anisotropy_constant_MJ_per_m3": 1.03, "anisotropy_energy_meV_per_magnetic_atom": 0.79, "easy_axis": "c", "direction_is_clear_of_the_k_point_error": true, "spin_magnetisation_T": 0.1, "orbital_moments_μB": {"spins along c": {"Y": -0.001, "Ni": 0.111, "S1": -0.007, "S2": -0.001}, "spins along a": {"Y": -0.002, "Ni": 0.096, "S1": 0.001, "S2": -0.002}}}, "ground_state": {"method": "r²SCAN", "program": "dft", "energy_above_hull_meV_per_atom": 83, "magnetic_order": "ferromagnetic", "kind_of_order_is_decided_in_this_method": false}, "notes_on_the_results": {"notes": ["Spin–orbit coupling is added to the collinear state by second variation. In r²SCAN the spin moments within atomic spheres are Ni 0.83, S1 0.06, S2 0.04 μB.", "The easiest direction is c. Spins along a cost 0.79 meV per magnetic atom more, and along b, the hardest, 0.80. The barrier between the first two is K = 1.03 MJ/m³, to within about 0.07 from the k-points and how they are summed.", "In meV per magnetic atom, the energy along a less that along c is made of +0.69 from spin–orbit coupling in second variation with smearing, +0.10 from removing the smearing and +0.00 from the dipolar fields between the atoms (without a sample's shape). Half the change in each element's spin–orbit energy is Ca +0.00, Y −0.01, Ni +0.72, S −0.04. That splits what two elements cause together equally between them, and would add up to the first part if second order were exact.", "Orbital moments are means over a site's atoms, projected on orthogonalised (Löwdin) atomic orbitals, in second variation, and positive where parallel to the atom's spin.", "The anisotropy field 2|K|/M would be 27.2 T and the hardness 11.95, but no field, magnetic hardness or energy product is given as a value where μ₀M is under 0.2 T.", "The dipolar part is summed over the spin density of the run without spin–orbit coupling. It leaves out each atom's field on itself, taking an atom to be all the points that lie nearest to it.", "In its projected form, r²SCAN sees the spin density only along the direction that is being tested, so a tilt of the spins away from that direction has no exchange field.", "The finest k-mesh has 5,184 points. The directions' energies are summed on it by tetrahedra, which have no smearing but converge more slowly with the k-mesh. The density, the spin and orbital moments and the elements' shares have a Gaussian smearing of 0.1 eV. The PAW data and the cutoff, of 528 eV, are the defaults of the DFT code.", "The remaining notes are on the crystal's structure and ground state.", "The magnetic order is undecided, since the lowest states are too close to rank with confidence."]}, "run_times": {"this_property": ["r²SCAN single point (12 atoms, 192 k-points, spin-polarised): 21 s on 8 vCPUs (Intel Xeon).", "NumPy and SciPy, dipolar sum over the spin density: 4 s on 8 vCPUs (Intel Xeon).", "r²SCAN single point with force-theorem magnetic anisotropy, continued from the converged state, 3 runs (12 atoms, 192 k-points, spin-polarised): from 1.9 min to 9.1 min (5,184-point k-mesh for the non-self-consistent bands) on 8 vCPUs (Intel Xeon), summing to 14 min.", "Together these used 1.9 vCPU-hours."]}}